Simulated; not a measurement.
{"what": "Modifying a surface, as before an etch: added HCl, on hydroxylated α-Al₂O₃(0001), with 15.3 bridging OH per nm²", "coverage": "1 HCl molecule in the cell, which is 0.7 per nm², or 1/7 for each (1×1) cell of the unreconstructed face", "series": "The coverage changes, through 1, 2, 4, 6 and 8 in the cell.", "method": "Plane-wave PAW DFT in our DFT code, with a smooth cutoff centred on 570 eV, a Γ-centred 2×2 mesh, a dipole correction, and Gaussian smearing of 0.02 eV, extrapolated to zero. Slabs and gases were relaxed in r²SCAN+rVV10. RPBE, rev-vdW-DF2 and HSE06 are single points on the r²SCAN+rVV10 structures and lattice, and of those only rev-vdW-DF2 has dispersion. The cell keeps the untreated lattice, so a modified layer can be strained. Energies have no zero-point, thermal or spin–orbit terms, and none is a barrier. Each slab's energy had a search for lower electronic states, spin-polarised ones included (a lighter one in HSE06). Each gas is the lowest of a few shapes, in each functional's own lowest spin, which needn't be the measured ground state.", "starting_surface": "Al₄₉H₂₁O₈₄, over 137.0 Å². The slab was cut from the bulk crystal, with 4 Al–O₃–Al layers, of which the lowest is held. Each outer Al was replaced by three H. Its back is bare and relaxed.", "search": "Basin hopping with short anneals, on the learned potentials PET-MAD-XS and PET-MAD-S (1.6), which have no spin, tried 4,438 structures, with the added atoms on the surface, in its bonds and beneath it. The lowest structures with other added elements were also tried here, first on a learned potential. The surface's own atoms could move, but none was added or lost. A structure didn't count if a molecule had come off (but for a hydride that hydrogen bonds hold), if two like added atoms had bonded, if one lay among the held atoms, or if it stood over 6 Å above the starting top. DFT calculated 16 of them and relaxed 15, with PET-MAD-S choosing the optimiser's steps. The lowest in this cell needn't be the real surface's form, nor one that it can reach.", "known_errors": "This surface's values haven't been checked against measurements. On elemental metals, r²SCAN+rVV10 overbound 14 measured adatoms by a mean 12% of their bonds (0.41 eV), and RPBE erred by 5%. Against nine measured enthalpies of reactions among main-group gases, the bare electronic energies were off by a mean 2% (0.16 eV) in r²SCAN+rVV10, 8% in RPBE, 5% in rev-vdW-DF2 and 2% in HSE06. Against four of tungsten's fluorides, which also lack spin–orbit coupling, r²SCAN+rVV10 overbound by a mean 7% (0.9 eV). Removal energies haven't been checked against measurements, and aren't etch rates. They can jump by several eV between coverages, with how well the hole heals. Of about 1,600 whose remaining atoms another calculation also reached, a fifth were over 10% lower with the rest in its lowest known form. RPBE's removal energies can be far below the others'. In one test each on Si, TiN and HfO₂, relaxing the slabs in RPBE at its own volume raised them by 1, 5 and 19% (up to 0.65 eV), which closed under a fifth of that difference. A second search, twice as hard and from another seed, ended over 0.05 eV a cell above or below the first in 3 of 78 plain overlayers, and in 33 of 76 rebuilt layers. Those 33 differed by a median 3% of the mean reaction energy (0.04 eV), and four by over 10%. On the same structures and one k-point, VASP differed from our DFT code by a mean 0.7% in both 173 reaction energies (0.01 eV) and 100 removal energies (0.03 eV).", "lowest_structure_in_r²SCAN+rVV10": "The added atoms lie on the surface, and break none of its back bonds. Still whole: 0 of the 1 HCl. Formed, and still on the surface: 1 H₂O (1 bonded to an atom of the surface).", "reaction_energies_eV (negative is downhill)": [{"reaction": "HCl(g) → HCl(surface, split or whole)", "mean_from_the_starting_surface": {"r²SCAN+rVV10": -1.04, "RPBE": -0.53, "rev-vdW-DF2": -0.97, "HSE06": -0.82}, "methods_on_its_sign": "they agree"}], "taking_off_an_atom": {"about": "The energy to take one atom of the surface into the gas, alone or with ligands from within 5 Å. PET-MAD-S ranked up to 12 unlike atoms that have enough within that reach, mostly with only their own and the nearest others, and DFT relaxed what the easiest of those left behind. That had no further search, so each value is an upper bound on its reaction's energy in this cell. A lone atom was taken from a modified site. Bonds and moves are net changes, since a like atom can drop into the hole. Only these products were tried.", "from_this_surface": [{"leaves_as": "H₂O(g)", "its_unpaired_electrons_in_r²SCAN+rVV10": 0, "energy_eV": {"r²SCAN+rVV10": 1.4, "RPBE": 0.89, "rev-vdW-DF2": 1.29, "HSE06": 1.13}, "methods_on_the_sign": "they agree", "bonds_cut": {"Al–O": 2}, "net_bonds_gained_by_the_rest": {"Al–Cl": 1}, "its_ligands": "It had 2 of its 2 ligands already.", "atoms_tried": 12, "largest_move_of_the_rest_Å": 1.96}]}, "the_modified_layer": {"about": "All in r²SCAN+rVV10, as means over each group. For the surface's own atoms, two numbers are the values before and after the modification. Bonds are judged by distance. A back bond joins two of the starting surface's atoms, other than H and terminal groups, and counts as broken once it's 25% longer or another atom has gone into it. ICOHP (more negative for a stronger covalent bond, and not a bond energy) and the bond order ICOBI come from our DFT code's own, still provisional projection, and compare only between bonds of the same elements. Bader's charges are left out where their basins are in doubt. Löwdin's depend on the projection, and show only trends.", "added_atoms": [{"atoms": "1 Cl, held by hydrogen bonds alone", "Bader_charge_e": -0.75, "Löwdin_charge_e": -0.57}, {"atoms": "1 H, bonded to 1 O", "height_over_those_Å": 0.99, "Bader_charge_e": 0.6, "Löwdin_charge_e": 0.34, "H–O": {"length_Å": 1.064, "ICOHP_eV": -7.08, "ICOBI": 0.56}}], "lowest_and_highest_added_atom_over_the_starting_top_Å": [0.17, 1.71], "mean_distance_to_the_nearest_like_added_atom_Å": {"H": 12.58, "Cl": 12.58}, "the_surface's_atoms": [{"atoms": "1 O, bonded to 1 H of the added atoms", "rise_Å": 0.02, "Bader_charge_e": [-1.5, -1.42], "change_of_Löwdin_charge_e": 0.17, "back_bonds_an_atom": {"before": 2.0, "kept": 2.0}, "kept_back_bonds": {"to": "Al", "length_Å": [1.871, 1.996], "ICOHP_eV": [-5.18, -3.79], "ICOBI": [0.432, 0.305]}}], "broken_back_bonds_in_the_cell": 0, "held_by_hydrogen_bonds_alone": {"Cl⁻": 1}}, "levels_eV": {"about": "The edges are the highest filled and lowest empty levels on the mesh, from the vacuum over the top face. The whole slab's are often states of its untreated back. They are a thin slab's, which may be surface states, and aren't the bulk's ionisation energy or electron affinity.", "edges": {"r²SCAN+rVV10": {"before": {"whole_slab": [-5.57, -0.57]}, "after": {"whole_slab": [-6.65, -1.24]}}, "HSE06": {"before": {"whole_slab": [-6.32, -0.63]}, "after": {"whole_slab": [-7.27, -1.24]}}}, "rise_of_the_vacuum_level_over_the_held_atoms'_potential": {"r²SCAN+rVV10": 1.08, "RPBE": 1.08, "rev-vdW-DF2": 1.05, "HSE06": 1.11}}, "other_structures": {"others_that_r²SCAN+rVV10_relaxed_to_within_0.01_to_0.2_eV_a_cell": 8, "some_with_other_sites_or_bonds (which needn't be the next lowest)": [{"r²SCAN+rVV10_energy_above_this_one_eV_a_cell": 0.37, "added_atoms": "1 Cl bonded to 1 H; 1 H bonded to 1 Cl and 1 O. Broken bonds of the surface's own: 0."}, {"r²SCAN+rVV10_energy_above_this_one_eV_a_cell": 0.66, "added_atoms": "1 Cl held by hydrogen bonds alone; 1 H bonded to 1 O. Broken bonds of the surface's own: 3. New ones: 3."}]}, "structure": {"about": "Relaxed in r²SCAN+rVV10, in Cartesian Å, and without its 70 deepest atoms.", "cell": [[12.576, 0.0, 0.0], [-6.288, 10.891, 0.0], [0.0, 0.0, 27.0]], "added": ["Cl 6.63 3.43 11.19", "H 7.41 3.16 9.64"], "others": ["H 6.17 4.86 9.50", "H 8.85 5.95 9.49", "H -0.11 9.12 9.49", "H 5.31 2.89 9.48", "H 9.80 1.26 9.48", "H -4.59 10.67 9.48", "H 4.40 7.52 9.48", "H 0.80 4.43 9.48", "H 7.27 0.22 9.48", "H 2.83 1.74 9.46", "H -1.71 3.30 9.46", "H -2.60 7.95 9.46", "H 5.51 9.50 9.45", "H 1.91 6.39 9.45", "H 4.82 0.61 8.66", "H 7.52 8.37 8.66", "H 0.33 2.15 8.66", "H -0.56 6.82 8.66", "H 3.03 9.92 8.65", "O 7.79 3.13 8.65", "H 3.92 5.27 8.64", "O 6.76 7.76 8.63", "O -1.32 6.21 8.63", "O -2.22 10.88 8.63", "O -0.42 1.54 8.63", "O 2.27 9.32 8.62", "H 8.54 3.76 8.62", "O 2.45 2.00 8.62", "O 3.17 4.65 8.61", "O 6.95 0.47 8.61", "O -2.95 8.22 8.61", "O 5.14 9.78 8.61", "O 1.54 6.66 8.60", "O 10.52 3.56 8.60", "O -0.28 8.89 8.58", "O -4.76 10.43 8.57", "O 8.71 5.75 8.57", "O 0.62 4.21 8.57", "O 4.22 7.32 8.56", "O 6.04 5.09 8.56", "O 9.62 1.09 8.56", "O 5.14 2.68 8.55", "Al 7.17 6.24 7.74", "Al 3.58 3.12 7.73", "Al -1.82 9.35 7.73", "Al 12.56 0.01 7.73", "Al 2.67 7.79 7.73", "Al -0.91 4.69 7.72", "Al 8.09 1.52 7.68", "Al 0.90 9.84 7.40", "Al -2.69 6.74 7.40", "Al 2.70 0.52 7.40", "Al 10.80 2.07 7.39", "Al 5.39 8.29 7.39", "Al 1.80 5.18 7.39", "Al 6.23 3.66 7.34", "O 9.19 2.52 6.48", "O 6.71 2.05 6.48", "O -0.68 10.30 6.47", "O 8.30 7.18 6.47", "O -3.18 9.81 6.47", "O -2.29 5.14 6.47", "O 1.30 8.26 6.47", "O 1.11 0.96 6.47", "O -1.52 7.90 6.47", "O 7.46 4.77 6.47", "O 11.19 0.48 6.47", "O 2.20 3.58 6.47", "O 3.81 8.74 6.47", "O 0.21 5.63 6.46", "O -0.62 3.23 6.46", "O 6.57 9.45 6.46", "O 3.87 1.68 6.46", "O 2.97 6.35 6.46", "O 5.80 6.70 6.46", "O 8.36 0.11 6.46", "O 4.69 4.08 6.44", "Al 5.39 1.04 5.62", "Al -4.49 8.81 5.62", "Al 0.00 7.26 5.61", "Al 0.90 2.59 5.61", "Al 3.60 10.37 5.61", "Al 8.99 4.15 5.61", "Al 4.48 5.72 5.60"]}, "beyond_DFT": {"method": "The RPA is exact exchange and the random-phase approximation's correlation on PBEsol's orbitals, in our DFT code, as single points without spin on the r²SCAN+rVV10 structures, and rSE adds renormalised single excitations. The slabs have one shifted k-point, or 2×2 where that needed a large correction, and 10 Å or more of vacuum, and the response a cutoff of 200 eV, with our DFT code's own corrections for the mesh and that cutoff. A 2×2 mesh moved three such energies by at most 2%, and six with large corrections by 1 to 22% (about 0.02 eV at most). 400 eV moved three on Si(100) by about 1%. These values haven't been checked against measurements.", "k_mesh": "1×1", "reaction": "HCl(g) → HCl(surface, split or whole)", "mean_from_the_starting_surface_eV": {"RPA": -0.74, "RPA+rSE": -0.82}}, "run_times": ["r²SCAN+rVV10 relaxation of the starting surface in our DFT code, with other functionals' single points (154 atoms): 401 s on 16 vCPUs (AMD EPYC).", "r²SCAN+rVV10 relaxations of a gas in our DFT code, with other functionals' single points, 2 runs (2 to 3 atoms): 291 to 800 s each on 8 vCPUs (AMD EPYC).", "relaxations with the treatment undone, on the learned potential PET-MAD-S (1.6): 39 s on 16 vCPUs (AMD EPYC).", "HSE06 single points in our DFT code, from r²SCAN+rVV10's states (154 atoms): 37 s on one H100.", "basin hopping on the learned potentials PET-MAD-XS and PET-MAD-S (1.6), 2 runs (156 atoms): 3,297 to 4,621 s each on 16 vCPUs (AMD EPYC).", "r²SCAN+rVV10 relaxations of a coverage's candidates in our DFT code, with other functionals' single points (156 atoms): 4,493 s on 16 vCPUs (Intel Xeon).", "relaxations with a learned potential, and not DFT (156 atoms): 2 s on one shared H100.", "r²SCAN+rVV10 relaxations of the surfaces that products leave behind, in our DFT code, with other functionals' single points (153 atoms): 365 s on 16 vCPUs (AMD EPYC).", "HSE06 single points in our DFT code, from r²SCAN+rVV10's states (156 atoms): 76 s on one H200.", "the RPA on PBEsol's orbitals, in our DFT code, 2 runs (154 to 156 atoms): 47 to 57 s each on one H200.", "the RPA on PBEsol's orbitals, in our DFT code (2 atoms): 12 s on one H100."]}